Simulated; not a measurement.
{"material": "amorphous SiO₂/largely crystalline HfO₂ with an oxide layer of 75% Ac and 25% Lu", "family": "dipole layers between amorphous silica and largely crystalline hafnia", "design": {"dopant": "Ac", "codopant": "Lu", "share": 25}, "added_cations_1e14_per_cm2": {"Ac": 5.44, "Lu": 1.81}, "method": "Learned potentials made this structure. NEP89 quenched the two films, and PET-MAD relaxed them, and then, with every mass set to 25 u, melted the middle of the stack at 5000 K, held it at 3200 K for 4.5 ps, cooled it to 1400 K in 9 ps and then to 100 K, and relaxed it. r²SCAN at 500 eV (PAW, Γ point, dipole correction) then relaxed it for up to 12 steps, towards 0.12 eV/Å. Atoms tagged 0 stayed where the potentials put them, and those tagged 2 moved as one body. The undoped stacks' and crystalline oxides' values were calculated beforehand in the DFT code, with the same PAW files. A threshold shift is the vacuum step of a blank, which is the same stack with a layer of HfO₂, less this stack's.", "check_against_measurements": "This method missed its check: for six elements, differences between mean shifts were 0.32 V off, where 0.25 was allowed and predicting no change gives 0.44. That supports a large change's direction, and not its size. The other quantities are unchecked. No measured shift was compared for Ac. No measured shift was compared for Lu.", "limits": "There is no silicon channel, gate metal or fixed charge, and the layer was put at the interface by hand. The potentials have no explicit long-range electrostatics. PET-MAD's energies favour large dipoles more than r²SCAN's do, so it probably exaggerates differences between layers. The slab's free faces can set its gap. The melt's height is fixed by an assumed volume for each oxide, which the added thickness mostly repeats.", "note": "This is one small glass. Its step scatters from glass to glass by 0.6 to 1.2 V, depending on the layer, so only the mean of many is a prediction. A state's shares are as the DFT code divides it among the atoms, and another division would give other shares.", "zero_of_the_shifts": "The blank only adds HfO₂ to HfO₂, which should shift nothing, yet its vacuum step lies 0.26 ± 0.05 V from that of the stack with no layer, for an unknown cause. So the zero of these shifts is unsure by about that much, and those from the blank were mostly more negative than the measured ones.", "threshold_shift_of_all_cells_V": {"mean": -0.499, "standard_error": 0.071, "cells": 128, "mean_from_the_stack_with_no_layer": -0.234}, "r2SCAN": {"vacuum_step_hafnia_less_silica_eV": -0.524, "slab_gap_eV": 4.219, "highest_filled_state_shares": {"Si": 0.0, "O": 0.96, "Hf": 0.04, "Ac": 0.0, "Lu": 0.0}, "lowest_empty_state_shares": {"Si": 0.07, "O": 0.62, "Hf": 0.03, "Ac": 0.18, "Lu": 0.09}, "threshold_shift_V": -1.568, "largest_force_left_eV_per_angstrom": 0.097, "dopants": {"Ac": {"effective_coordination_number": 5.84, "oxygen_bond_angstrom": 2.556, "share_of_its_oxygens_on_Si": 0.55, "share_of_its_oxygens_on_Hf": 0.55}, "Lu": {"effective_coordination_number": 5.19, "oxygen_bond_angstrom": 2.191, "share_of_its_oxygens_on_Si": 0.73, "share_of_its_oxygens_on_Hf": 0.36}}, "Si_O_Si_bridges": 39, "oxygens_on_one_Si": 18, "O_O_bonds": 0}, "structure_from_the_learned_potentials": {"cell_angstrom": [10.5, 10.5, 30.0], "elements": "Si O Si Si Si O O O O Si O O Si O O O O O Si O O Si O O Si Si O Si O Si O O O O Si O O Si O Si O O O Si Si O Si Si Si O Si O O O Si O O O O O O O O Si O O O O O Si O O O Hf Hf Hf Hf Hf Hf O Hf O Hf O O O O O Hf Hf O O O O Hf O O O Hf O O O O O Hf O O O O Hf Hf Hf Hf O O O O O O O O Hf O Hf O O O Hf O O O O Hf O O O O Hf O Hf O O Hf O O Ac O Ac O O O O Lu Ac O O Ac Ac O O O O Lu Ac", "tags": "11110110001110111110001100100110001001000111100100111100011001000011011112122121111121212221122221111212121121221211221111211221112211222222122211111111111111111111", "positions_angstrom": [[9.048, 7.349, 15.821], [0.141, 7.491, 15.375], [6.323, 9.053, 11.438], [2.685, 7.894, 9.463], [8.864, 7.868, 6.525], [8.043, 7.702, 14.544], [2.389, 7.781, 11.076], [5.533, 2.681, 6.862], [7.373, 4.471, 6.222], [2.384, 2.802, 9.078], [0.439, 2.387, 14.8], [9.178, 4.122, 10.444], [4.916, 4.226, 11.928], [10.433, 10.126, 8.753], [10.118, 5.401, 18.856], [9.152, 1.474, 9.982], [3.381, 10.125, 12.282], [3.312, 1.771, 9.857], [7.221, 7.57, 9.232], [9.747, 3.645, 5.573], [7.304, 3.575, 8.666], [9.928, 2.061, 5.953], [5.03, 8.1, 11.652], [3.289, 7.698, 13.459], [4.35, 5.27, 8.982], [6.373, 3.944, 7.372], [3.469, 9.302, 9.35], [0.784, 9.171, 7.741], [3.167, 4.187, 8.863], [3.475, 8.547, 12.129], [9.987, 2.545, 12.305], [6.188, 0.344, 5.843], [8.029, 0.079, 7.689], [1.421, 7.861, 8.426], [9.998, 2.721, 10.675], [2.064, 2.247, 7.614], [4.922, 0.519, 8.196], [1.886, 2.634, 15.594], [10.311, 8.581, 6.604], [8.949, 4.845, 6.355], [3.718, 6.763, 9.061], [9.444, 9.883, 13.862], [7.527, 8.336, 10.632], [8.39, 4.681, 9.168], [5.005, 9.727, 9.12], [1.906, 10.106, 7.058], [2.13, 1.106, 6.481], [7.981, 9.36, 14.069], [5.07, 1.144, 6.696], [5.334, 5.141, 7.713], [1.635, 7.398, 16.071], [2.218, 8.909, 16.12], [5.685, 10.312, 10.549], [7.484, 5.996, 9.554], [7.746, 10.481, 6.083], [3.649, 1.097, 5.897], [9.071, 6.394, 5.85], [5.072, 4.942, 10.446], [5.728, 2.841, 12.286], [9.815, 1.931, 7.582], [0.899, 1.515, 5.482], [8.436, 3.192, 14.608], [9.45, 4.824, 7.912], [9.256, 0.728, 8.521], [8.181, 7.773, 8.01], [7.981, 8.925, 5.643], [3.373, 3.632, 12.005], [2.943, 3.678, 14.975], [8.751, 1.072, 5.366], [9.849, 3.267, 13.798], [5.852, 8.376, 8.753], [0.977, 2.932, 9.998], [1.949, 9.1, 20.689], [7.036, 9.155, 24.205], [5.352, 7.608, 19.076], [8.786, 6.571, 23.106], [5.284, 1.32, 23.104], [3.605, 4.949, 20.487], [5.284, 6.569, 23.107], [5.147, 5.228, 13.203], [7.01, 5.112, 20.588], [6.688, 0.812, 18.833], [3.322, 10.381, 17.164], [3.634, 3.61, 18.668], [1.783, 10.45, 24.575], [2.0, 6.364, 20.922], [0.039, 5.163, 22.627], [2.623, 6.346, 15.342], [0.035, 9.158, 24.206], [1.784, 6.57, 23.111], [0.031, 10.412, 22.622], [2.013, 1.219, 20.844], [0.011, 8.154, 19.13], [3.533, 10.407, 22.62], [0.035, 3.906, 24.208], [7.036, 2.432, 22.816], [1.782, 2.756, 24.631], [3.764, 6.267, 18.869], [7.075, 10.04, 17.244], [1.815, 3.911, 20.46], [5.868, 8.255, 17.234], [8.786, 8.007, 24.633], [7.169, 10.085, 15.238], [5.284, 10.448, 24.576], [6.934, 10.332, 20.567], [0.036, 7.688, 22.816], [8.84, 8.556, 16.922], [8.79, 6.253, 20.902], [8.783, 10.449, 24.58], [3.558, 10.259, 20.516], [8.786, 1.32, 23.105], [3.535, 9.156, 24.204], [8.877, 7.066, 18.714], [1.784, 8.009, 24.634], [5.421, 3.802, 20.428], [5.275, 9.032, 20.506], [7.037, 10.406, 22.62], [3.534, 7.682, 22.818], [5.279, 1.116, 20.959], [8.326, 3.736, 20.062], [5.243, 6.342, 20.969], [5.391, 2.378, 18.997], [0.034, 2.44, 22.813], [1.959, 2.362, 19.065], [6.943, 6.265, 18.926], [7.036, 7.682, 22.817], [8.782, 5.198, 24.577], [1.928, 7.586, 19.386], [7.73, 8.911, 19.288], [8.776, 0.85, 17.18], [5.285, 2.756, 24.63], [3.531, 5.155, 22.624], [10.256, 4.42, 20.518], [6.44, 3.112, 17.446], [7.032, 5.156, 22.622], [3.534, 2.433, 22.816], [5.283, 5.197, 24.58], [3.533, 3.904, 24.207], [8.786, 2.757, 24.633], [1.782, 1.322, 23.102], [1.424, 0.513, 18.066], [5.285, 8.007, 24.631], [7.035, 3.904, 24.205], [1.784, 5.199, 24.587], [8.714, 6.061, 16.71], [5.244, 7.184, 14.884], [2.505, 1.149, 15.698], [8.906, 3.307, 17.56], [0.024, 4.718, 13.706], [3.497, 8.892, 18.664], [1.512, 3.258, 17.07], [5.164, 0.349, 16.705], [4.137, 1.451, 11.612], [0.031, 10.469, 15.871], [8.565, 0.932, 21.019], [10.468, 2.607, 19.352], [2.148, 5.39, 13.118], [10.414, 10.426, 20.045], [6.908, 9.478, 12.849], [5.081, 5.219, 16.049], [1.614, 6.687, 17.511], [3.751, 1.083, 18.855], [3.155, 4.996, 17.011], [5.933, 3.254, 14.99]]}, "structure_after_r2SCAN": {"cell_angstrom": [10.5, 10.5, 30.0], "elements": "Si O Si Si Si O O O O Si O O Si O O O O O Si O O Si O O Si Si O Si O Si O O O O Si O O Si O Si O O O Si Si O Si Si Si O Si O O O Si O O O O O O O O Si O O O O O Si O O O Hf Hf Hf Hf Hf Hf O Hf O Hf O O O O O Hf Hf O O O O Hf O O O Hf O O O O O Hf O O O O Hf Hf Hf Hf O O O O O O O O Hf O Hf O O O Hf O O O O Hf O O O O Hf O Hf O O Hf O O Ac O Ac O O O O Lu Ac O O Ac Ac O O O O Lu Ac", "tags": "11110110001110111110001100100110001001000111100100111100011001000011011112122121111121212221122221111212121121221211221111211221112211222222122211111111111111111111", "positions_angstrom": [[9.044, 7.276, 15.746], [0.134, 7.464, 15.302], [6.28, 9.034, 11.429], [2.687, 7.897, 9.459], [8.864, 7.868, 6.525], [8.036, 7.63, 14.472], [2.36, 7.805, 11.058], [5.533, 2.681, 6.862], [7.373, 4.471, 6.222], [2.384, 2.802, 9.078], [0.426, 2.369, 14.765], [9.191, 4.114, 10.433], [4.914, 4.236, 11.899], [10.433, 10.126, 8.753], [10.081, 5.363, 18.803], [9.124, 1.466, 9.971], [3.327, 10.15, 12.26], [3.317, 1.757, 9.827], [7.209, 7.566, 9.226], [9.747, 3.645, 5.573], [7.304, 3.575, 8.666], [9.928, 2.061, 5.953], [4.964, 8.114, 11.61], [3.253, 7.751, 13.462], [4.35, 5.27, 8.982], [6.373, 3.944, 7.372], [3.466, 9.3, 9.312], [0.784, 9.171, 7.741], [3.167, 4.187, 8.863], [3.428, 8.574, 12.125], [9.986, 2.503, 12.284], [6.188, 0.344, 5.843], [8.029, 0.079, 7.689], [1.421, 7.861, 8.426], [9.992, 2.698, 10.668], [2.064, 2.247, 7.614], [4.922, 0.519, 8.196], [1.886, 2.603, 15.54], [10.311, 8.581, 6.604], [8.949, 4.845, 6.355], [3.718, 6.763, 9.061], [9.451, 9.785, 13.716], [7.492, 8.318, 10.631], [8.392, 4.676, 9.172], [5.001, 9.727, 9.119], [1.906, 10.106, 7.058], [2.13, 1.106, 6.481], [7.994, 9.286, 14.004], [5.07, 1.144, 6.696], [5.334, 5.141, 7.713], [1.616, 7.362, 16.027], [2.199, 8.87, 16.094], [5.682, 10.306, 10.535], [7.499, 5.996, 9.539], [7.746, 10.481, 6.083], [3.649, 1.097, 5.897], [9.071, 6.394, 5.85], [5.101, 4.949, 10.414], [5.718, 2.846, 12.234], [9.815, 1.931, 7.582], [0.899, 1.515, 5.482], [8.429, 3.17, 14.563], [9.45, 4.824, 7.912], [9.256, 0.728, 8.521], [8.181, 7.773, 8.01], [7.981, 8.925, 5.643], [3.364, 3.659, 11.927], [2.959, 3.624, 14.913], [8.751, 1.072, 5.366], [9.844, 3.255, 13.772], [5.852, 8.382, 8.724], [0.962, 2.901, 9.965], [1.944, 9.062, 20.643], [7.002, 9.105, 24.149], [5.308, 7.57, 19.036], [8.752, 6.521, 23.05], [5.25, 1.269, 23.048], [3.573, 4.911, 20.435], [5.25, 6.518, 23.051], [5.118, 5.244, 13.157], [6.995, 5.097, 20.531], [6.604, 0.752, 18.77], [3.311, 10.356, 17.109], [3.622, 3.584, 18.64], [1.749, 10.4, 24.518], [1.968, 6.328, 20.874], [0.005, 5.112, 22.571], [2.608, 6.318, 15.297], [0.001, 9.108, 24.15], [1.75, 6.519, 23.054], [-0.002, 10.361, 22.566], [2.001, 1.188, 20.782], [0.003, 8.099, 19.089], [3.499, 10.356, 22.564], [0.001, 3.855, 24.152], [7.002, 2.382, 22.76], [1.748, 2.706, 24.575], [3.728, 6.236, 18.826], [7.085, 10.015, 17.197], [1.792, 3.883, 20.407], [5.874, 8.23, 17.226], [8.752, 7.956, 24.577], [7.247, 10.028, 15.203], [5.25, 10.398, 24.52], [6.915, 10.306, 20.499], [0.002, 7.638, 22.76], [8.826, 8.466, 16.863], [8.763, 6.214, 20.872], [8.749, 10.398, 24.524], [3.533, 10.235, 20.447], [8.752, 1.27, 23.049], [3.501, 9.105, 24.148], [8.866, 7.049, 18.632], [1.751, 7.959, 24.578], [5.4, 3.795, 20.398], [5.257, 9.006, 20.449], [7.003, 10.355, 22.564], [3.5, 7.631, 22.762], [5.247, 1.093, 20.913], [8.283, 3.708, 19.997], [5.216, 6.318, 20.918], [5.372, 2.363, 18.969], [0.0, 2.389, 22.757], [1.934, 2.336, 19.006], [6.934, 6.268, 18.887], [7.002, 7.632, 22.761], [8.748, 5.147, 24.521], [1.907, 7.559, 19.344], [7.791, 8.917, 19.264], [8.798, 0.767, 17.181], [5.251, 2.706, 24.574], [3.497, 5.104, 22.568], [10.228, 4.383, 20.459], [6.404, 3.073, 17.42], [6.998, 5.106, 22.566], [3.5, 2.382, 22.76], [5.249, 5.147, 24.524], [3.5, 3.854, 24.151], [8.752, 2.706, 24.577], [1.748, 1.271, 23.046], [1.42, 0.493, 18.005], [5.251, 7.957, 24.574], [7.001, 3.853, 24.149], [1.751, 5.148, 24.531], [8.73, 5.984, 16.629], [5.246, 7.212, 14.871], [2.471, 1.102, 15.641], [8.905, 3.287, 17.491], [0.007, 4.702, 13.643], [3.478, 8.866, 18.613], [1.528, 3.244, 17.013], [5.149, 0.297, 16.588], [4.087, 1.495, 11.632], [0.026, 10.407, 15.764], [8.519, 0.914, 20.977], [10.452, 2.586, 19.304], [2.139, 5.447, 13.072], [10.381, 10.402, 19.957], [6.842, 9.426, 12.853], [5.051, 5.236, 16.043], [1.584, 6.644, 17.464], [3.748, 1.063, 18.778], [3.143, 4.968, 16.962], [5.899, 3.26, 14.967]]}, "run_times": ["melt and quench of 2 cells with the learned potential PET-MAD, 64 runs (164 atoms): 3,224 to 7,169 s each on 4 vCPUs (AMD EPYC, Intel Xeon).", "r²SCAN relaxation, 128 runs (164 atoms): 343 to 2,541 s each on 16 vCPUs (AMD EPYC, Intel Xeon).", "HSE06 single point, 4 runs (164 atoms): 760 to 2,092 s each on 16 vCPUs (AMD EPYC, Intel Xeon)."]}